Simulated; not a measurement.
{"formula": "Sc4TaRu5", "space_group": "P4/mmm", "property": "plasma frequency and Fermi velocity", "method": {"name": "r²SCAN", "program": "The DFT code and BoltzTraP2 26.3.1", "known_error": "In our tests on 28 metals, its plasma frequencies missed the measured ones by 13% in the median and were mostly too high, most of all in the magnets Fe and FeSn, at 1.7 and 2.6 times the measured."}, "notes": ["BoltzTraP2 interpolated the bands from 840 irreducible k-points. The sums over the Fermi surface are at 300 K, without spin–orbit coupling. The plasma frequency is Drude's, unscreened. All electrons are taken to have one mean free path λ, which isn't calculated. Correlations that make electrons heavier are left out."], "values": {"plasma_frequency_eV": 5.65, "rms_fermi_velocity_1e5_m_per_s": 6.45, "resistivity_times_mean_free_path_1e-16_ohm_m2": 10.6, "lowest_plasma_frequency_eV": 4.73, "highest_plasma_frequency_eV": 6.06, "resistivity_times_mean_free_path_along_best_axis_1e-16_ohm_m2": 9.49, "resistivity_times_mean_free_path_along_worst_axis_1e-16_ohm_m2": 13.6}, "structure": {"cell": {"a": 3.175, "c": 16.036}, "sites": [["Sc", "2g", 0, 0, 0.2025], ["Sc", "2g", 0, 0, 0.4005], ["Ta", "1a", 0, 0, 0], ["Ru", "1d", 0.5, 0.5, 0.5], ["Ru", "2h", 0.5, 0.5, 0.0934], ["Ru", "2h", 0.5, 0.5, 0.2979]], "relaxed_in": "r²SCAN", "starting_structure": "a calculated one from the Alexandria database"}, "ground_state": {"method": "r²SCAN", "program": "dft", "energy_above_hull_meV_per_atom": 18, "magnetic_order": "none"}, "notes_on_the_results": {"notes": ["The plasma frequency is 6.06 eV in the ab plane and 4.73 along c, with a root mean square of 5.65. On their own k-mesh, these sums have 0.48 states per eV and atom at the Fermi level.", "The resistivity times λ is 9.49 × 10⁻¹⁶ Ω m² in the ab plane and 13.6 along c, with a harmonic mean of 10.6."]}, "run_times": {"this_property": ["r²SCAN single point with band energies (10 atoms, 288 k-points, bands at 63 k-points): 16 s on 4 vCPUs (AMD EPYC).", "r²SCAN single point with band energies, 6 runs (10 atoms, 288 k-points): from 9 s (bands at 144 k-points) to 22 s (bands at 840 k-points) on 16 vCPUs (AMD EPYC), summing to 95 s.", "BoltzTraP2, band interpolation and Boltzmann transport, 4 runs (10 atoms, 10 bands): from 7 s (63 irreducible k-points) to 18 s (840 irreducible k-points) on 4 vCPUs (AMD EPYC), summing to 44 s.", "Together these used 29 vCPU-minutes."]}}